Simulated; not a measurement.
{"material": "amorphous SiO₂/largely crystalline HfO₂ with an oxide layer of 50% In and 50% Nb", "family": "dipole layers between amorphous silica and largely crystalline hafnia", "design": {"dopant": "Nb", "codopant": "In", "share": 50}, "added_cations_1e14_per_cm2": {"In": 3.63, "Nb": 3.63}, "method": "Learned potentials made this structure. NEP89 quenched the two films, and PET-MAD relaxed them, and then, with every mass set to 25 u, melted the middle of the stack at 5000 K, held it at 3200 K for 4.5 ps, cooled it to 1400 K in 9 ps and then to 100 K, and relaxed it. r²SCAN at 500 eV (PAW, Γ point, dipole correction) then relaxed it for up to 12 steps, towards 0.12 eV/Å. Atoms tagged 0 stayed where the potentials put them, and those tagged 2 moved as one body. The undoped stacks' and crystalline oxides' values were calculated beforehand in the DFT code, with the same PAW files. A threshold shift is the vacuum step of a blank, which is the same stack with a layer of HfO₂, less this stack's.", "check_against_measurements": "This method missed its check: for six elements, differences between mean shifts were 0.32 V off, where 0.25 was allowed and predicting no change gives 0.44. That supports a large change's direction, and not its size. The other quantities are unchecked. No measured shift was compared for In. No measured shift was compared for Nb.", "limits": "There is no silicon channel, gate metal or fixed charge, and the layer was put at the interface by hand. The potentials have no explicit long-range electrostatics. PET-MAD's energies favour large dipoles more than r²SCAN's do, so it probably exaggerates differences between layers. The slab's free faces can set its gap. The melt's height is fixed by an assumed volume for each oxide, which the added thickness mostly repeats.", "note": "This is one small glass. Its step scatters from glass to glass by 0.6 to 1.2 V, depending on the layer, so only the mean of many is a prediction. A state's shares are as the DFT code divides it among the atoms, and another division would give other shares.", "zero_of_the_shifts": "The blank only adds HfO₂ to HfO₂, which should shift nothing, yet its vacuum step lies 0.26 ± 0.05 V from that of the stack with no layer, for an unknown cause. So the zero of these shifts is unsure by about that much, and those from the blank were mostly more negative than the measured ones. This layer's mean shift is negative from the blank and positive from the stack with no layer, so the calculation doesn't show which way it moves a threshold.", "threshold_shift_of_all_cells_V": {"mean": -0.036, "standard_error": 0.068, "cells": 126, "mean_from_the_stack_with_no_layer": 0.229}, "r2SCAN": {"vacuum_step_hafnia_less_silica_eV": -2.478, "slab_gap_eV": 2.969, "highest_filled_state_shares": {"Si": 0.03, "O": 0.95, "Hf": 0.0, "Nb": 0.0, "In": 0.02}, "lowest_empty_state_shares": {"Si": 0.0, "O": 0.33, "Hf": 0.05, "Nb": 0.53, "In": 0.1}, "threshold_shift_V": 1.517, "largest_force_left_eV_per_angstrom": 0.572, "dopants": {"In": {"effective_coordination_number": 4.52, "oxygen_bond_angstrom": 2.1, "share_of_its_oxygens_on_Si": 0.24, "share_of_its_oxygens_on_Hf": 0.47}, "Nb": {"effective_coordination_number": 4.13, "oxygen_bond_angstrom": 1.901, "share_of_its_oxygens_on_Si": 0.0, "share_of_its_oxygens_on_Hf": 0.65}}, "Si_O_Si_bridges": 46, "oxygens_on_one_Si": 4, "O_O_bonds": 0}, "structure_from_the_learned_potentials": {"cell_angstrom": [10.5, 10.5, 29.0], "elements": "Si O Si O O Si Si O Si O O O O Si O Si O O O O Si O Si O O Si Si Si O O O O Si O O Si O O O Si O O O Si O Si O O O O O O O Si Si O O O O O O O Si Si Si O Si O O Si O O Hf Hf Hf Hf Hf O O O Hf Hf O Hf Hf O O O O O O Hf O O O O O O Hf Hf O Hf O O O O O O Hf O O O Hf O Hf O Hf Hf O O O O O Hf O Hf O O O O O Hf Hf O Hf Hf O O O O O O O O O O Nb O In O O O O O O O O O In O Nb O O Nb In O Nb In", "tags": "111100101001000000000101111000010101001010100010101100110001111111110011222122222111221121121212111112121112121222121121221212121221122121112122111111111111111111111111", "positions_angstrom": [[7.113, 4.773, 8.883], [5.482, 2.257, 11.59], [1.754, 1.883, 10.93], [3.01, 1.16, 11.737], [0.617, 8.298, 5.566], [5.634, 7.336, 8.246], [5.546, 3.856, 11.19], [6.863, 6.361, 8.696], [9.109, 9.952, 11.053], [8.092, 10.269, 7.642], [0.619, 5.64, 5.701], [4.855, 7.893, 9.538], [3.835, 1.949, 5.075], [0.667, 4.243, 6.531], [4.625, 6.351, 7.42], [8.202, 0.136, 6.047], [4.425, 3.103, 7.317], [7.179, 9.641, 5.235], [0.771, 4.534, 8.13], [8.822, 2.155, 8.276], [4.677, 1.736, 8.155], [5.829, 4.072, 9.597], [8.435, 2.931, 6.909], [2.606, 9.368, 9.481], [6.77, 4.507, 12.01], [2.572, 4.773, 11.284], [4.437, 1.198, 10.96], [1.352, 7.004, 6.161], [7.817, 1.752, 5.924], [5.42, 7.312, 5.074], [9.778, 3.491, 6.209], [0.061, 9.753, 10.296], [3.579, 0.453, 5.718], [8.933, 3.061, 12.023], [2.006, 3.444, 6.099], [3.906, 8.904, 10.375], [9.753, 10.49, 5.567], [1.272, 7.04, 7.795], [3.386, 8.293, 11.746], [5.799, 8.831, 5.64], [4.908, 10.189, 10.696], [2.869, 7.014, 5.613], [1.99, 3.424, 10.632], [7.788, 0.97, 8.69], [6.238, 1.427, 8.479], [0.658, 9.84, 6.063], [8.348, 4.515, 9.895], [2.009, 0.063, 5.508], [10.285, 6.606, 9.89], [0.725, 9.852, 7.672], [8.079, 0.32, 10.129], [9.119, 0.351, 12.427], [3.978, 0.544, 7.296], [3.627, 3.347, 5.921], [9.804, 7.111, 11.398], [1.401, 1.21, 9.499], [5.976, 8.555, 7.233], [4.214, 4.76, 5.322], [7.401, 4.099, 7.432], [1.963, 4.959, 12.777], [0.474, 7.528, 12.396], [3.976, 1.884, 9.567], [8.332, 4.47, 11.533], [0.99, 5.964, 8.998], [9.729, 1.856, 12.775], [4.173, 4.612, 11.542], [1.201, 10.129, 9.195], [9.059, 5.808, 12.048], [4.566, 9.791, 5.157], [4.319, 6.324, 5.817], [0.656, 1.72, 12.055], [2.212, 5.829, 10.088], [6.771, 4.404, 22.394], [9.358, 2.651, 23.493], [4.108, 9.653, 23.486], [2.658, 4.439, 18.541], [9.361, 9.65, 23.49], [8.212, 0.904, 23.918], [5.362, 6.152, 21.91], [2.64, 6.153, 22.105], [1.524, 4.404, 22.397], [5.154, 6.148, 19.784], [9.325, 2.795, 17.733], [0.006, 2.611, 19.717], [9.358, 6.149, 23.492], [5.402, 4.406, 23.869], [9.196, 6.235, 17.982], [1.264, 4.441, 20.252], [0.152, 7.906, 23.859], [3.976, 1.038, 19.583], [6.818, 2.484, 18.475], [1.525, 7.904, 22.389], [0.761, 9.776, 14.464], [8.21, 4.404, 23.921], [1.862, 4.343, 16.286], [0.151, 4.399, 23.867], [9.961, 5.052, 15.601], [1.222, 0.776, 20.164], [2.569, 7.843, 18.644], [2.502, 0.76, 18.1], [3.761, 9.435, 18.118], [6.774, 7.898, 22.391], [3.976, 4.428, 20.086], [2.638, 2.656, 22.109], [6.537, 4.409, 20.16], [4.374, 3.372, 17.908], [4.178, 5.979, 14.674], [0.113, 2.646, 21.911], [5.27, 2.633, 19.821], [7.892, 6.15, 22.099], [6.522, 8.001, 20.215], [5.359, 2.662, 21.91], [6.775, 0.904, 22.391], [2.637, 9.654, 22.098], [10.382, 9.67, 19.764], [5.401, 0.905, 23.858], [8.085, 0.878, 17.835], [5.148, 9.759, 19.816], [8.212, 7.896, 23.918], [9.243, 4.33, 19.828], [7.887, 2.655, 22.104], [2.961, 7.907, 23.916], [1.043, 1.032, 16.611], [4.108, 2.655, 23.495], [1.242, 7.917, 20.214], [1.522, 0.903, 22.391], [6.552, 1.205, 16.247], [2.961, 0.902, 23.917], [2.119, 7.365, 16.473], [0.11, 9.655, 21.905], [5.402, 7.904, 23.862], [7.784, 7.931, 18.626], [7.727, 4.375, 18.358], [2.961, 4.407, 23.926], [4.11, 6.154, 23.495], [10.314, 6.061, 19.872], [5.36, 9.649, 21.902], [6.361, 0.869, 20.37], [6.788, 4.111, 16.51], [4.015, 7.901, 20.085], [0.117, 6.149, 21.912], [9.243, 0.972, 19.611], [0.152, 0.898, 23.865], [7.884, 9.651, 22.109], [5.544, 8.116, 16.233], [10.031, 7.948, 16.028], [0.058, 9.917, 16.116], [9.099, 9.474, 18.11], [0.129, 2.969, 16.028], [3.8, 6.217, 18.165], [1.198, 6.052, 18.358], [3.442, 8.811, 14.509], [9.946, 2.228, 14.301], [4.527, 3.15, 14.865], [3.908, 1.132, 16.702], [9.002, 0.377, 16.062], [6.677, 6.2, 18.382], [6.578, 9.766, 18.252], [2.924, 4.36, 14.432], [1.188, 9.489, 18.087], [0.216, 6.336, 16.568], [1.646, 2.662, 18.478], [8.731, 8.382, 11.287], [5.456, 2.823, 16.392], [5.234, 10.094, 16.498], [9.198, 7.838, 20.051], [3.884, 7.455, 15.625], [1.909, 8.762, 13.019]]}, "structure_after_r2SCAN": {"cell_angstrom": [10.5, 10.5, 29.0], "elements": "Si O Si O O Si Si O Si O O O O Si O Si O O O O Si O Si O O Si Si Si O O O O Si O O Si O O O Si O O O Si O Si O O O O O O O Si Si O O O O O O O Si Si Si O Si O O Si O O Hf Hf Hf Hf Hf O O O Hf Hf O Hf Hf O O O O O O Hf O O O O O O Hf Hf O Hf O O O O O O Hf O O O Hf O Hf O Hf Hf O O O O O Hf O Hf O O O O O Hf Hf O Hf Hf O O O O O O O O O O Nb O In O O O O O O O O O In O Nb O O Nb In O Nb In", "tags": "111100101001000000000101111000010101001010100010101100110001111111110011222122222111221121121212111112121112121222121121221212121221122121112122111111111111111111111111", "positions_angstrom": [[7.068, 4.762, 8.881], [5.374, 2.318, 11.633], [1.716, 1.938, 10.753], [2.885, 1.244, 11.71], [0.617, 8.298, 5.566], [5.634, 7.336, 8.246], [5.453, 3.906, 11.194], [6.863, 6.361, 8.696], [9.09, 9.869, 10.977], [8.092, 10.269, 7.642], [0.619, 5.64, 5.701], [4.881, 7.93, 9.551], [3.835, 1.949, 5.075], [0.667, 4.243, 6.531], [4.625, 6.351, 7.42], [8.202, 0.136, 6.047], [4.425, 3.103, 7.317], [7.179, 9.641, 5.235], [0.771, 4.534, 8.13], [8.822, 2.155, 8.276], [4.677, 1.736, 8.155], [5.756, 4.1, 9.6], [8.435, 2.931, 6.909], [2.596, 9.328, 9.545], [6.659, 4.584, 12.016], [2.517, 4.801, 11.164], [4.358, 1.227, 11.001], [1.352, 7.004, 6.161], [7.817, 1.752, 5.924], [5.42, 7.312, 5.074], [9.778, 3.491, 6.209], [0.053, 9.729, 10.257], [3.579, 0.453, 5.718], [8.681, 3.008, 12.103], [2.006, 3.444, 6.099], [3.908, 8.887, 10.426], [9.753, 10.49, 5.567], [1.272, 7.04, 7.795], [3.426, 8.239, 11.809], [5.799, 8.831, 5.64], [4.836, 10.206, 10.826], [2.869, 7.014, 5.613], [2.046, 3.456, 10.43], [7.788, 0.97, 8.69], [6.238, 1.427, 8.479], [0.658, 9.84, 6.063], [8.27, 4.458, 9.922], [2.009, 0.063, 5.508], [10.228, 6.519, 9.863], [0.725, 9.852, 7.672], [8.053, 0.28, 10.111], [9.104, 0.246, 12.358], [3.978, 0.544, 7.296], [3.627, 3.347, 5.921], [9.752, 7.035, 11.355], [1.438, 1.185, 9.36], [5.976, 8.555, 7.233], [4.214, 4.76, 5.322], [7.401, 4.099, 7.432], [1.727, 4.955, 12.576], [0.432, 7.473, 12.329], [3.97, 1.85, 9.566], [8.217, 4.448, 11.554], [0.964, 5.962, 8.966], [9.635, 1.783, 12.594], [4.085, 4.672, 11.56], [1.212, 10.095, 9.179], [9.006, 5.756, 12.058], [4.566, 9.791, 5.157], [4.319, 6.324, 5.817], [0.442, 1.869, 11.681], [2.213, 5.909, 10.024], [6.064, 4.08, 22.039], [8.652, 2.326, 23.137], [3.401, 9.329, 23.13], [2.028, 4.126, 18.194], [8.654, 9.326, 23.135], [7.505, 0.58, 23.563], [4.655, 5.827, 21.554], [1.933, 5.829, 21.75], [0.818, 4.08, 22.041], [4.55, 5.82, 19.448], [8.717, 2.517, 17.429], [-0.644, 2.288, 19.381], [8.651, 5.825, 23.137], [4.695, 4.082, 23.514], [8.646, 5.92, 17.547], [0.581, 4.126, 19.896], [-0.555, 7.582, 23.503], [3.302, 0.709, 19.325], [6.183, 2.108, 18.11], [0.818, 7.58, 22.034], [0.62, 9.557, 14.361], [7.503, 4.08, 23.565], [1.428, 4.054, 16.088], [-0.556, 4.075, 23.511], [9.554, 4.76, 15.222], [0.533, 0.453, 19.828], [1.899, 7.538, 18.356], [1.893, 0.409, 17.829], [3.165, 9.081, 17.796], [6.067, 7.574, 22.035], [3.319, 4.18, 19.736], [1.93, 2.332, 21.753], [5.872, 4.03, 19.837], [3.789, 3.067, 17.6], [3.845, 5.541, 14.732], [-0.594, 2.322, 21.555], [4.626, 2.301, 19.465], [7.185, 5.825, 21.743], [5.832, 7.693, 19.789], [4.652, 2.338, 21.554], [6.068, 0.579, 22.035], [1.93, 9.33, 21.742], [9.662, 9.33, 19.384], [4.694, 0.581, 23.502], [7.473, 0.536, 17.38], [4.52, 9.447, 19.463], [7.504, 7.572, 23.563], [8.583, 4.032, 19.498], [7.18, 2.331, 21.749], [2.254, 7.583, 23.56], [0.362, 0.733, 16.514], [3.401, 2.331, 23.14], [0.535, 7.597, 19.892], [0.815, 0.579, 22.036], [5.917, 0.794, 15.847], [2.254, 0.578, 23.561], [1.624, 7.027, 16.141], [-0.597, 9.33, 21.55], [4.695, 7.58, 23.506], [7.014, 7.643, 18.095], [7.109, 3.984, 18.017], [2.254, 4.083, 23.57], [3.403, 5.83, 23.139], [9.627, 5.781, 19.487], [4.654, 9.325, 21.547], [5.687, 0.561, 20.036], [6.203, 3.72, 16.16], [3.321, 7.529, 19.772], [-0.59, 5.825, 21.556], [8.582, 0.628, 19.204], [-0.556, 0.574, 23.509], [7.177, 9.327, 21.753], [5.286, 7.639, 16.442], [9.525, 7.687, 15.596], [-0.504, 9.642, 15.785], [8.469, 9.15, 17.622], [-0.303, 2.738, 15.929], [3.298, 5.963, 17.727], [0.627, 5.788, 18.049], [3.432, 8.473, 14.706], [10.081, 1.972, 14.106], [3.921, 2.742, 14.56], [3.317, 0.814, 16.471], [8.46, 0.144, 15.601], [6.132, 5.79, 18.114], [5.978, 9.569, 17.943], [2.413, 4.067, 14.212], [0.572, 9.123, 17.785], [-0.315, 6.093, 16.201], [1.049, 2.362, 18.194], [8.693, 8.308, 11.204], [4.861, 2.429, 16.078], [4.569, 9.694, 16.064], [8.483, 7.542, 19.587], [3.612, 6.9, 15.821], [1.923, 8.55, 13.083]]}, "run_times": ["melt and quench of 2 cells with the learned potential PET-MAD, 64 runs (168 atoms): 4,223 to 6,777 s each on 4 vCPUs (AMD EPYC).", "r²SCAN relaxation, 127 runs (168 atoms): 143 to 1,041 s each on 16 vCPUs (AMD EPYC, Intel Xeon).", "HSE06 single point, 4 runs (168 atoms): 606 to 761 s each on 16 vCPUs (AMD EPYC, Intel Xeon)."]}